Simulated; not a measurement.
{"formula": "YRhIrGe2", "space_group": "P4/nmm", "property": "relaxed structure and formation energy", "method": {"name": "r²SCAN", "program": "dft", "known_error": "On alloys and other crystals with few anions or none in our tests, it missed measured formation enthalpies by 0.05 eV per atom and volumes by 1.5% on average. Its competing phases and elements may have used any of our builds. Put on one zero, their energies agreed within 0.13 meV per atom in nine of ten, but about one magnetic run in fifty ended in another state."}, "notes": ["A learned potential took the relaxation's first steps, and DFT finished it. No distortion of lower symmetry was looked for, except any that an order of spins or orbitals brings, so the crystal may be unstable against one.", "The values with spin–orbit coupling rest on a further run, with no atom moved. All the others leave it out.", "The hull is built from a list of measured and predicted phases of these elements, in the same method. Most of those were relaxed by a learned potential and then loosely by DFT, which in a few left the potential's cell as it was.", "In our tests the cohesive energies of 22 transition metals missed by 0.4 eV per atom on average, and a compound carries its elements' errors in proportion.", "The states at the Fermi level are averaged over about 0.1 eV.", "A label such as Ge1 counts that element's sites, in the structure's order.", "The formation energy is relative to hcp Y (ferromagnetic in r²SCAN, unlike the real metal; the moments lower that metal by about 40 meV per Y atom), fcc Rh, fcc Ir and diamond Ge.", "Our list of phases has no other structure of this formula, so none was compared."], "structure": {"origin_choice": 2, "cell": {"a": 4.186, "c": 10.022}, "sites": [["Y", "2c", 0.25, 0.25, 0.2529], ["Rh", "2c", 0.25, 0.25, 0.6273], ["Ir", "2a", 0.75, 0.25, 0], ["Ge", "2b", 0.75, 0.25, 0.5], ["Ge", "2c", 0.25, 0.25, 0.8664]], "relaxed_in": "r²SCAN", "before_relaxation": {"source": "a calculated one from the Open Quantum Materials Database", "space_group": "P4/nmm", "origin_choice": 2, "cell": {"a": 4.208, "c": 10.14}, "sites": [["Y", "2c", 0.25, 0.25, 0.2508], ["Rh", "2c", 0.25, 0.25, 0.6282], ["Ir", "2a", 0.75, 0.25, 0], ["Ge", "2b", 0.75, 0.25, 0.5], ["Ge", "2c", 0.25, 0.25, 0.8658]]}}, "values": {"formation_energy_eV_per_atom": -0.865, "energy_above_hull_meV_per_atom": 37, "cohesive_energy_eV_per_atom": 5.75, "band_gap_eV": 0.0, "states_at_fermi_level_per_eV_per_atom": 0.52, "unenhanced_sommerfeld_coefficient_mJ_per_K2_per_mol_of_atoms": 1.22, "density_g_per_cm3": 10.01, "volume_Å3_per_atom": 17.56, "magnetic_order": "none", "formation_energy_with_spin_orbit_eV_per_atom": -0.855, "band_gap_with_spin_orbit_eV": 0.0, "states_at_fermi_level_with_spin_orbit_per_eV_per_atom": 0.51, "dimensions_of_bonding": 3, "is_polar": false, "nearest_neighbours_Å": {"Rh–Ge": 2.4, "Ir–Ge": 2.48, "Y–Ge": 3.19}, "neighbours": {"Y": "8 Ge (4 at 3.19 and 4 at 3.24 Å), 4 Rh at 3.19 Å and 4 Ir at 3.29 Å [1 more Ge at 3.87 Å]", "Rh": "5 Ge (1 at 2.40 and 4 at 2.45 Å) and 4 Y at 3.19 Å", "Ir": "4 Ge at 2.48 Å, 4 Ir at 2.96 Å and 4 Y at 3.29 Å", "Ge1": "4 Rh at 2.45 Å, 4 Ge at 2.96 Å and 4 Y at 3.24 Å", "Ge2": "1 Rh at 2.40 Å, 4 Ir at 2.48 Å and 4 Y at 3.19 Å"}, "shortest_distances_of_other_pairs_Å": {"Rh–Rh": 3.91}, "lowest_mixture_of_other_formulas": [{"formula": "Y4Ir7Ge6", "space_group": "Im-3m", "share_of_atoms": 0.425, "formation_energy_eV_per_atom": -0.942, "structure_is_by_analogy": true}, {"formula": "YRh2Ge2", "space_group": "I4/mmm", "share_of_atoms": 0.375, "formation_energy_eV_per_atom": -0.955, "structure_is_from": "the Materials Project"}, {"formula": "RhGe", "space_group": "Pnma", "share_of_atoms": 0.1, "formation_energy_eV_per_atom": -0.558, "structure_is_from": "the Materials Project"}, {"formula": "YIrGe2", "space_group": "Immm", "share_of_atoms": 0.1, "formation_energy_eV_per_atom": -0.875, "structure_is_from": "the Materials Project"}], "energy_above_that_mixture_meV_per_atom": 37}, "notes_on_the_results": {"notes": ["No lower state came from starting with parallel or opposed spins."]}, "run_times": {"relaxation_and_ground_state": ["The learned potential PET-MAD, first guess at the structure, which DFT may not use (10 atoms): 11 s on 4 vCPUs (AMD EPYC).", "r²SCAN single point, 10 runs: from 10 s (10 atoms, 196 k-points, light settings) to 34 s (20 atoms, 98 k-points, spin-polarised, light settings) on 4 vCPUs (Intel Xeon), summing to 3.5 min.", "r²SCAN single point, 2 runs (20 atoms, 108 k-points, spin-polarised, light settings): 25 to 28 s each on 16 vCPUs (Intel Xeon).", "r²SCAN relaxation, 2 runs (10 atoms): 11 s (256 k-points, 6 steps) and 12 s (486 k-points, 5 steps) on 16 vCPUs (Intel Xeon).", "r²SCAN single point with band energies (10 atoms, 256 k-points, bands at 126 k-points): 6 s on 16 vCPUs (AMD EPYC).", "r²SCAN single point with density of states (10 atoms, 147 k-points, 1,176-point k-mesh for the density of states): 18 s on 4 vCPUs (Intel Xeon).", "r²SCAN+SOC single point with density of states (10 atoms, 147 k-points, 1,176-point k-mesh for the density of states): 27 s on 16 vCPUs (Intel Xeon).", "Together these used 45 vCPU-minutes."]}}